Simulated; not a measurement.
{"formula": "MgNb2O6", "space_group": "P4_2/mnm", "property": "band gap under pressure", "method": {"name": "r²SCAN, from cells of slightly less and more volume with the shape and atoms relaxed, at 0 K", "program": "dft", "known_error": "In our tests of r²SCAN on nine mostly stiff crystals without moments, the gap's dE/d ln V was on average 1.0 eV from the measured one and its dE/dP 7 meV per GPa, though a soft crystal's error per GPa can be many times that."}, "notes": ["The remaining notes are on the crystal's structure and ground state.", "The gap in r²SCAN is typically 20 to 30% too narrow, by our tests."], "caution": "Some of these results are doubtful; see the notes after them.", "values": {"gap_slope_with_pressure_meV_per_GPa": 16.4, "gap_slope_with_log_volume_eV": -3.02, "least_direct_gap_slope_with_log_volume_eV": -3.86, "hydrostatic_bulk_modulus_GPa": 184}, "structure": {"cell": {"a": 4.728, "c": 9.184}, "sites": [["Mg", "2a", 0, 0, 0], ["Nb", "4e", 0, 0, 0.3322], ["O", "4f", 0.3107, 0.3107, 0], ["O", "8j", 0.298, 0.298, 0.3247]], "relaxed_in": "r²SCAN", "starting_structure": "a guess, made by putting other elements into another crystal's structure, and relaxing or resizing it with learned potentials"}, "ground_state": {"method": "r²SCAN", "program": "dft", "energy_above_hull_meV_per_atom": 36, "band_gap_eV": 2.62, "magnetic_order": "none"}, "notes_on_the_results": {"notes": ["With 2% less and more volume (steps of 0.02 in ln V), and the shape and atoms relaxed, the pressure changes by +3.86 and −3.51 GPa, which is a bulk modulus of 184 GPa. Each 1% of volume changes a by 0.39% and c by 0.22%.", "The r²SCAN gap changes by +61 meV when squeezed and by −60 meV when stretched, so dE/d ln V is −3.02 eV and dE/dP is 16.4 meV per GPa.", "The least direct gap changes by +78 meV when squeezed and by −76 meV when stretched, so its dE/d ln V is −3.86 eV and its dE/dP is 20.9 meV per GPa.", "A small strain leads to a lower energy, so the structure may be unstable, and these results are for it with its symmetry kept.", "The remaining notes are on the crystal's structure and ground state.", "The crystal lies 36 meV per atom above another structure of this formula, a measured one (COD 9012222) in space group Pbcn."]}, "run_times": {"this_property": ["r²SCAN relaxation in a fixed cell, 5 runs (18 atoms, 192 k-points): from 6 s (1 step) to 14 s (5 steps) on 16 vCPUs (AMD EPYC), summing to 52 s.", "r²SCAN single point with band energies, 3 runs (18 atoms, 75 k-points, bands at 32 k-points): 10 to 11 s each on 4 vCPUs (AMD EPYC), summing to 32 s.", "Together these used 16 vCPU-minutes."]}}